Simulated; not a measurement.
{"formula": "C7H8O2S2", "space_group": "P2_1/c", "property": "electric field gradients and quadrupole couplings", "method": {"name": "r²SCAN+rVV10", "program": "dft", "known_error": "In our tests on 74 crystals, 83 quadrupole couplings of various elements lay typically 10% from the measured ones, and within 25% four times in five, though small ones can be far off."}, "notes": ["The gradients are for atoms at rest. Vzz is the tensor's principal value of largest size. A coupling is the size of eQVzz/h, for the isotope's tabulated quadrupole moment Q (Stone, IAEA, INDC(NDS)-0833, 2021). A site's number counts its element's sites in the structure's order.", "Our tests had no ²H. Where water or a CH₃, NH₃ or NH₄ group turns, a measured coupling is an average, and can be far smaller.", "The remaining notes are on the crystal's structure and ground state.", "In a crystal of molecules, the gap in r²SCAN+rVV10 was typically 35 to 45% narrower than by G₀W₀ in our tests."], "caution": "Some of these results are doubtful; see the notes after them.", "values": {"sites": {"C1": {"Vzz_1e21_V_per_m2": 3.08, "asymmetry": 0.29}, "C2": {"Vzz_1e21_V_per_m2": 2.81, "asymmetry": 0.44}, "C3": {"Vzz_1e21_V_per_m2": 2.65, "asymmetry": 0.62}, "C4": {"Vzz_1e21_V_per_m2": 2.13, "asymmetry": 0.88}, "C5": {"Vzz_1e21_V_per_m2": -1.23, "asymmetry": 0.62}, "C6": {"Vzz_1e21_V_per_m2": 3.48, "asymmetry": 0.49}, "C7": {"Vzz_1e21_V_per_m2": 2.71, "asymmetry": 0.31}, "H1": {"Vzz_1e21_V_per_m2": 2.87, "asymmetry": 0.07, "isotope": "2H", "quadrupole_coupling_size_MHz": 0.198, "highest_NQR_line_MHz": 0.152}, "H2": {"Vzz_1e21_V_per_m2": 2.78, "asymmetry": 0.07, "isotope": "2H", "quadrupole_coupling_size_MHz": 0.192, "highest_NQR_line_MHz": 0.147}, "H3": {"Vzz_1e21_V_per_m2": 2.67, "asymmetry": 0.03, "isotope": "2H", "quadrupole_coupling_size_MHz": 0.185, "highest_NQR_line_MHz": 0.14}, "H4": {"Vzz_1e21_V_per_m2": 2.81, "asymmetry": 0.08, "isotope": "2H", "quadrupole_coupling_size_MHz": 0.194, "highest_NQR_line_MHz": 0.149}, "H5": {"Vzz_1e21_V_per_m2": 2.84, "asymmetry": 0.06, "isotope": "2H", "quadrupole_coupling_size_MHz": 0.196, "highest_NQR_line_MHz": 0.15}, "H6": {"Vzz_1e21_V_per_m2": 2.61, "asymmetry": 0.02, "isotope": "2H", "quadrupole_coupling_size_MHz": 0.18, "highest_NQR_line_MHz": 0.136}, "H7": {"Vzz_1e21_V_per_m2": 2.71, "asymmetry": 0.02, "isotope": "2H", "quadrupole_coupling_size_MHz": 0.187, "highest_NQR_line_MHz": 0.142}, "H8": {"Vzz_1e21_V_per_m2": 2.69, "asymmetry": 0.02, "isotope": "2H", "quadrupole_coupling_size_MHz": 0.186, "highest_NQR_line_MHz": 0.141}, "O1": {"Vzz_1e21_V_per_m2": 11.5, "asymmetry": 0.12, "Vzz_axis": "towards a neighbouring S", "isotope": "17O", "quadrupole_coupling_size_MHz": 7.13, "highest_NQR_line_MHz": 2.13}, "O2": {"Vzz_1e21_V_per_m2": 12.2, "asymmetry": 0.2, "Vzz_axis": "towards a neighbouring S", "isotope": "17O", "quadrupole_coupling_size_MHz": 7.55, "highest_NQR_line_MHz": 2.25}, "S1": {"Vzz_1e21_V_per_m2": -3.38, "asymmetry": 0.96, "isotope": "33S", "quadrupole_coupling_size_MHz": 5.68, "highest_NQR_line_MHz": 3.24}, "S2": {"Vzz_1e21_V_per_m2": -26.5, "asymmetry": 0.65, "isotope": "33S", "quadrupole_coupling_size_MHz": 44.4, "highest_NQR_line_MHz": 23.8}}}, "structure": {"cell": {"a": 6.675, "b": 10.599, "c": 10.913, "beta": 106.32}, "sites": [["C", "4e", 0.0227, 0.2106, 0.0528], ["C", "4e", 0.0652, 0.1769, 0.4892], ["C", "4e", 0.0529, 0.6248, 0.1194], ["C", "4e", 0.1214, 0.6194, 0.4872], ["C", "4e", 0.2397, 0.678, 0.725], ["C", "4e", 0.2504, 0.6794, 0.2022], ["C", "4e", 0.2744, 0.6037, 0.6145], ["H", "4e", 0.0044, 0.5354, 0.1504], ["H", "4e", 0.1249, 0.1997, 0.1492], ["H", "4e", 0.0854, 0.6564, 0.7357], ["H", "4e", 0.1285, 0.5451, 0.4201], ["H", "4e", 0.2046, 0.1261, 0.541], ["H", "4e", 0.3037, 0.5038, 0.6379], ["H", "4e", 0.2971, 0.6313, 0.2936], ["H", "4e", 0.3565, 0.6518, 0.8135], ["O", "4e", 0.3085, 0.1119, 0.7876], ["O", "4e", 0.4423, 0.1417, 0.0206], ["S", "4e", 0.4711, 0.1595, 0.8953], ["S", "4e", 0.4658, 0.647, 0.1295]], "relaxed_in": "r²SCAN+rVV10", "starting_structure": "a measured one from the Crystallography Open Database"}, "ground_state": {"method": "r²SCAN+rVV10", "program": "dft", "energy_above_hull_meV_per_atom": 240, "magnetic_order": "none"}, "notes_on_the_results": {"notes": ["By Löwdin's projections, O1's p orbital along the axis of Vzz holds 1.45 electrons, and the two across it 1.74 each on average; O2's p orbital along the axis of Vzz holds 1.44 electrons, and the two across it 1.75 each on average. These counts move charge from anions to cations, so they compare only between sites with like neighbours, and to about 0.03 electron. In our tests such counts followed large changes of a gradient, but not always those of about 10%.", "Where the asymmetry is near 1, Vzz's sign and axis say little.", "The remaining notes are on the crystal's structure and ground state.", "Its volume ends 7% smaller than in the measured structure from which it began. The calculation leaves out thermal and zero-point expansion."]}, "run_times": {"this_property": ["r²SCAN+rVV10 single point with electric field gradients (76 atoms, 60 k-points): 18 s on 16 vCPUs (AMD EPYC).", "r²SCAN+rVV10 single point (76 atoms, 60 k-points): 45 s on 16 vCPUs (AMD EPYC).", "Together these used 17 vCPU-minutes."]}}